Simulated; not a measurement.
{"material": "amorphous C₇₄H₂₆ at 2.630 g/cm³", "family": "covalent amorphous films", "design": {"base": "C", "second": "H", "second_percent": 26, "third": null, "third_percent": 0, "fourth": null, "fourth_percent": 0, "packing": 91}, "nominal_atomic_percent": {"C": 74.0, "H": 26.0}, "method": "One cell of this glass, which learned potentials quenched from the melt and DFT then relaxed. One cell's values scatter about the glass's. Springs hindered gas molecules from forming while it was hot, and where there is Si they also hinder any O from bonding to C or H. The density is an input. So fast a quench leaves far more dangling bonds than a real film has, and the composition may really crystallise or unmix. VASP then calculated the cells in r²SCAN+rVV10 at one k-point, without spin. A cell counts as relaxed if no force is over 0.15 eV/Å. A learned potential proposes how the ions follow a strain or a field, and directions in which it slides are pinned. That can leave one cell's modulus a fifth too high. The moduli are Voigt's averages, an upper bound. Neighbours are counted within 0.4 Å of the sum of their covalent radii but not across four-membered rings, and their means are over the atoms other than hydrogen. The mean bond length averages each kind of bond's median, and leaves out bonds to hydrogen. The formation energy is from the elements' crystals and molecules, whose runs had their own cutoff and k-meshes, with no correction. The electrons' responses are plain r²SCAN's. The spectrum is of independent electrons on a finer mesh, with the empty bands raised by HSE06's shift. The index is at 633 nm, from ε∞ in a finite field, with that spectrum's dispersion. A defect's absorption can pull a cell's index below √ε∞.", "check_against_measurements": {"summary": "Against measurements on deposited films, at their measured densities, this method's mean error, and its root-mean-square error in a change, were: Young's modulus 15% high and 31% (9 cases, and 4 with no value); index 31% high and 76% (10 cases, and 7 with no value); dielectric constant κ 4% low and 23% (13 cases, and 1 with no value). Over amorphous materials of all sorts, they were 1% high and 2% for 50 bond lengths, and 1% high and 13% for 53 coordination numbers. The index did no better than predicting no change. No formation energy or thermal conductivity was compared.", "properties": {"Young's modulus": {"bar": "missed, with an error in a change of 31%, against a bar of 22% and 143% for predicting no change", "least_change_taken_as_resolved": "37%"}, "dielectric constant κ": {"bar": "missed, with an error in a change of 23%, against a bar of 15% and 40% for predicting no change", "least_change_taken_as_resolved": "27%"}, "mean bond length": {"bar": "missed, with an error in a change of 2.7% among films, against a bar of 2% and 22% for predicting no change", "least_change_taken_as_resolved": "4%"}, "mean coordination number": {"bar": "missed, with an error in a change of 13% (15% among films), against a bar of 10% and 69% for predicting no change", "least_change_taken_as_resolved": "17%"}}, "failed": {"refractive index": "an error in a change of 76%, against a bar of 3.5% and 18% for predicting no change"}}, "atoms_in_the_cell": {"C": 91, "H": 32}, "density_g_per_cm3": 2.63, "youngs_modulus_gpa": 419.452, "mean_coordination": 3.538, "mean_bond_length_angstrom": 1.491, "formation_energy_ev_per_atom": 0.412, "pressure_gpa": 21.067, "bulk_modulus_gpa": 283.925, "shear_modulus_gpa": 167.275, "failures": [], "structure_from_the_learned_potential": {"cubic_cell_side_angstrom": 8.923, "positions_angstrom": {"C": [[4.983, 2.734, 1.898], [7.725, 6.975, 4.619], [7.611, 5.186, 0.667], [7.139, 5.884, 6.683], [6.855, 8.613, 7.416], [4.277, 8.592, 0.334], [3.144, 6.72, 8.177], [7.647, 6.575, 3.325], [0.305, 4.483, 2.524], [8.199, 1.078, 3.125], [7.439, 3.104, 1.855], [3.528, 8.57, 3.846], [4.878, 8.053, 4.409], [2.961, 7.803, 0.243], [7.0, 5.363, 2.846], [0.517, 3.229, 2.951], [7.342, 7.679, 8.235], [2.718, 2.886, 5.894], [5.184, 3.632, 3.093], [6.018, 3.704, 8.706], [6.941, 0.221, 1.236], [3.883, 3.157, 0.794], [4.573, 3.372, 8.369], [5.432, 1.289, 5.391], [7.788, 6.425, 7.742], [0.504, 0.673, 7.057], [6.252, 0.927, 7.99], [8.581, 1.817, 7.541], [4.708, 0.378, 7.966], [4.044, 7.116, 7.047], [1.742, 6.42, 7.727], [1.265, 7.355, 4.551], [2.034, 2.896, 7.269], [7.034, 2.038, 7.142], [0.475, 2.958, 7.062], [6.759, 7.819, 0.634], [1.079, 5.813, 0.136], [6.418, 8.163, 6.193], [0.581, 8.502, 0.636], [1.327, 6.523, 1.625], [3.813, 4.508, 7.738], [3.857, 5.528, 8.824], [4.177, 4.847, 6.354], [6.759, 1.804, 5.674], [5.154, 6.64, 4.923], [1.7, 0.687, 7.924], [3.14, 4.546, 0.92], [4.404, 6.173, 6.092], [1.743, 8.593, 8.892], [1.809, 4.476, 0.184], [5.308, 7.461, 0.777], [2.363, 1.803, 8.213], [5.243, 8.807, 5.624], [0.288, 3.17, 5.595], [8.116, 4.149, 5.296], [4.574, 1.34, 2.376], [4.591, 1.863, 4.563], [2.974, 1.929, 0.665], [1.667, 3.566, 5.019], [6.319, 2.669, 1.004], [2.868, 8.58, 2.401], [2.683, 7.288, 1.641], [1.803, 2.997, 3.603], [8.236, 7.63, 2.503], [1.116, 5.599, 2.793], [3.974, 3.758, 5.517], [6.793, 3.446, 7.478], [1.51, 5.936, 4.162], [6.62, 6.818, 5.624], [8.524, 5.684, 8.774], [2.325, 1.626, 3.465], [2.306, 4.245, 7.693], [1.623, 5.278, 6.75], [2.416, 8.226, 4.872], [8.307, 2.392, 2.642], [3.751, 0.647, 1.376], [4.544, 8.382, 6.866], [5.762, 4.933, 3.145], [1.767, 5.066, 5.204], [7.601, 0.064, 2.477], [1.815, 0.66, 2.71], [6.542, 1.267, 0.494], [0.338, 7.57, 1.652], [7.057, 4.432, 6.399], [3.704, 1.174, 3.708], [4.605, 3.271, 4.324], [7.864, 4.521, 1.932], [5.184, 6.005, 0.315], [4.808, 5.837, 3.731], [6.191, 5.109, 0.273], [0.005, 7.701, 4.905]], "H": [[7.435, 1.044, 5.294], [3.094, 4.878, 1.945], [0.924, 0.761, 2.152], [1.161, 3.676, 0.528], [0.054, 2.221, 5.132], [2.887, 7.705, 5.684], [6.878, 2.657, 5.049], [2.839, 1.859, 5.604], [4.627, 6.551, 2.943], [5.474, 0.803, 2.628], [3.846, 5.378, 3.905], [0.561, 5.109, 6.82], [0.066, 8.624, 7.113], [2.526, 3.641, 3.098], [4.569, 2.535, 7.704], [7.599, 3.899, 4.383], [8.786, 0.345, 0.436], [8.55, 5.11, 5.068], [7.21, 7.081, 1.273], [0.766, 0.901, 6.035], [2.109, 2.118, 1.285], [3.441, 6.61, 1.971], [4.014, 1.176, 7.773], [8.78, 8.626, 5.405], [0.11, 3.8, 7.634], [8.585, 1.856, 8.63], [5.207, 7.461, 1.863], [6.12, 4.346, 5.828], [8.862, 0.825, 3.926], [2.055, 0.229, 5.292], [5.677, 8.225, 3.686], [1.251, 7.309, 7.369]]}}, "structure_relaxed_by_dft": {"cubic_cell_side_angstrom": 8.923, "positions_angstrom": {"C": [[4.962, 2.748, 1.897], [7.711, 6.977, 4.635], [7.603, 5.178, 0.639], [7.118, 5.875, 6.692], [6.888, 8.634, 7.451], [4.277, 8.602, 0.32], [3.149, 6.726, 8.159], [7.652, 6.59, 3.341], [0.313, 4.502, 2.515], [8.175, 1.089, 3.151], [7.412, 3.127, 1.888], [3.53, 8.57, 3.84], [4.885, 8.047, 4.382], [2.962, 7.817, 0.219], [6.994, 5.381, 2.85], [0.51, 3.243, 2.953], [7.403, 7.704, 8.24], [2.711, 2.86, 5.908], [5.162, 3.645, 3.096], [6.004, 3.699, 8.707], [6.935, 0.217, 1.25], [3.868, 3.164, 0.807], [4.553, 3.367, 8.383], [5.457, 1.311, 5.356], [7.806, 6.423, 7.712], [0.528, 0.683, 7.022], [6.252, 0.945, 8.014], [8.572, 1.814, 7.535], [4.746, 0.389, 7.942], [4.085, 7.086, 7.031], [1.744, 6.425, 7.724], [1.266, 7.354, 4.586], [2.014, 2.896, 7.274], [7.032, 2.03, 7.148], [0.468, 2.958, 7.063], [6.759, 7.814, 0.635], [1.075, 5.819, 0.14], [6.323, 8.146, 6.255], [0.585, 8.543, 0.632], [1.32, 6.542, 1.605], [3.791, 4.503, 7.742], [3.843, 5.526, 8.822], [4.137, 4.825, 6.349], [6.784, 1.795, 5.669], [5.153, 6.63, 4.921], [1.707, 0.704, 7.9], [3.115, 4.556, 0.929], [4.401, 6.156, 6.085], [1.738, 8.611, 8.88], [1.789, 4.474, 0.192], [5.303, 7.469, 0.765], [2.352, 1.815, 8.219], [5.268, 8.841, 5.555], [0.299, 3.179, 5.594], [8.142, 4.174, 5.298], [4.572, 1.35, 2.374], [4.585, 1.878, 4.554], [2.967, 1.925, 0.675], [1.672, 3.565, 5.03], [6.295, 2.677, 1.024], [2.861, 8.585, 2.4], [2.675, 7.3, 1.618], [1.794, 3.0, 3.618], [8.269, 7.657, 2.531], [1.129, 5.611, 2.792], [3.979, 3.718, 5.544], [6.789, 3.444, 7.474], [1.525, 5.943, 4.166], [6.599, 6.815, 5.635], [8.522, 5.678, 8.752], [2.304, 1.617, 3.493], [2.286, 4.244, 7.703], [1.607, 5.276, 6.762], [2.442, 8.196, 4.909], [8.287, 2.414, 2.666], [3.75, 0.658, 1.372], [4.713, 8.33, 6.854], [5.758, 4.942, 3.134], [1.781, 5.072, 5.22], [7.605, 0.069, 2.486], [1.796, 0.647, 2.739], [6.552, 1.279, 0.514], [0.335, 7.601, 1.641], [7.053, 4.432, 6.373], [3.695, 1.175, 3.719], [4.582, 3.284, 4.318], [7.863, 4.546, 1.924], [5.177, 6.001, 0.318], [4.79, 5.836, 3.727], [6.178, 5.104, 0.268], [8.92, 7.71, 4.925]], "H": [[7.45, 1.008, 5.328], [3.057, 4.883, 1.959], [0.908, 0.762, 2.179], [1.134, 3.677, 0.537], [0.055, 2.234, 5.124], [2.938, 7.589, 5.656], [6.966, 2.643, 5.046], [2.799, 1.823, 5.624], [4.572, 6.534, 2.935], [5.469, 0.805, 2.62], [3.84, 5.354, 3.918], [0.54, 5.107, 6.832], [0.112, 8.621, 7.059], [2.526, 3.621, 3.097], [4.548, 2.518, 7.729], [7.647, 3.938, 4.369], [8.798, 0.395, 0.448], [8.6, 5.136, 5.105], [7.186, 7.054, 1.251], [0.78, 0.929, 5.997], [2.098, 2.101, 1.309], [3.426, 6.607, 1.937], [4.024, 1.133, 7.674], [8.774, 8.648, 5.402], [0.105, 3.8, 7.64], [8.581, 1.844, 8.624], [5.195, 7.468, 1.854], [6.151, 4.328, 5.76], [8.849, 0.836, 3.945], [2.138, 0.17, 5.422], [5.673, 8.19, 3.635], [1.237, 7.305, 7.354]]}}, "run_times": ["melt and quenches on learned NEPs in LAMMPS, and an anneal on PET-MAD-S 1.6, 6 runs (123 atoms): 8,880 to 9,351 s each on 4 vCPUs (AMD EPYC).", "r²SCAN+rVV10 relaxation in VASP, 6 runs (123 atoms): 275 to 713 s each on 16 vCPUs (AMD EPYC, Intel Xeon).", "r²SCAN response to a field in VASP, 2 runs (123 atoms): 958 to 2,808 s each on 16 vCPUs (AMD EPYC).", "a step, with no result: 4,890 s on 16 vCPUs (AMD EPYC).", "r²SCAN+rVV10 elastic constants in VASP, 6 runs (123 atoms): 477 to 935 s each on 16 vCPUs (AMD EPYC, Intel Xeon).", "HSE06 levels in VASP, 4 runs (123 atoms): 52 to 345 s each on 16 vCPUs (AMD EPYC, Intel Xeon).", "r²SCAN optical spectrum in VASP, 4 runs (123 atoms): 193 to 687 s each on 16 vCPUs (AMD EPYC, Intel Xeon).", "r²SCAN response to a field in VASP, with no result, 2 runs: 38 to 2,410 s each on 16 vCPUs (AMD EPYC).", "r²SCAN+rVV10 force constants in VASP (123 atoms): 808 s on 16 vCPUs (AMD EPYC)."]}